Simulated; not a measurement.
{"film": "amorphous InGaZnO₄ of low density (5.53 g/cm³)", "defect": "one added H", "method": "Plane-wave PAW DFT in VASP 6.6.1, with the potentials In_d, Ga_d_GW, Zn, O and H, at 450 eV, in a periodic amorphous cell of about 72 metal atoms, made self-consistent at the one k-point (¼, ¼, ¼). Each run begins with a rough one in PBEsol, which in a charged cell gives a BRMIX warning, as it starts from neutral atoms. Every run is a single point at a structure that r²SCAN relaxed in our DFT code, in a cell that a learned potential had quenched. A defect's structure is a minimum from a search about one site. It needn't be the lowest there, nor its charge the stable one. The cell has one defect for about 100 O, and a uniform background cancels any charge. Its O are matched to the perfect film's by the least movement, which also names any vacant site, and a distance from the defect is from the nearest of that site and its H. r²SCAN and LAK are meta-GGAs, and HSE06 is a screened hybrid. A hyperfine coupling, as ESR or ENDOR sees it, is between the cell's one unpaired electron and a nucleus, with the atoms at rest, scalar relativity and no spin–orbit coupling. It has an isotropic (Fermi contact) part and a dipolar one, and its principal values include both. The core's polarisation is included for O, and left out for the metals. The nuclear g-factors are 5.586 for ¹H, −0.758 for ¹⁷O, 1.231 for ¹¹⁵In, 1.344 for ⁶⁹Ga and 0.350 for ⁶⁷Zn, from PySCF's table. An atom's spin is that within its own sphere, so the atoms' spins add up to less than one, and H's small sphere holds only about 37% of a neutral H atom's. The spread is the share of the atoms over which the spin lies, by the participation ratio of their spins' sizes. The pattern's standard deviation is that in field of all the ESR lines together, resolved splittings included, from the couplings of all the cell's In, Ga and H, taken as those isotopes, over all directions, at a g of 2 and in a much greater field. It isn't one line's width, and where one nucleus gives most of it, ESR may see separate lines. In, Ga and Zn count as bonded to O within 2.65, 2.35 and 2.5 Å, and to H within 2.45, 2.2 and 2.25, and H to O within 1.3.", "film's_making": "The film is modelled by 8 cubic, periodic and stoichiometric cells of 168 atoms, with no surface and no hydrogen of their own. A learned potential cooled each from a melt, at 10 K/ps from 1,900 to 700 K, in a swollen box that it then released, which left it less dense, with wider voids. r²SCAN relaxed the cells to zero pressure, though a cube keeps a shear stress of about 1 GPa, and aged them: it put a vacancy (neutral, and +2) or a proton at each O, or a hydride beside each metal atom, relaxed, undid that and relaxed again, and kept any form that was over 0.04 eV lower with no O–O or metal–metal bond. A wider search can still find lower ones. A sputtered or ALD film isn't made so, and its structure may differ.", "known_errors": "Such a form is almost never the stable one, and many sites have none. Of about 2,100, 99% lay over the mean of the two neighbouring charges in HSE06, and a neutral H atom by 1.7 to 3.2 eV. In eight small radicals in r²SCAN, each element's largest principal values were on average within 3% of those of PySCF with all electrons. In another, whose spin lies in a p orbital of O, r²SCAN's isotropic part there was 50% too large, and HSE06's 4%. At a Zn with spin in its d shell, the core's term that is left out can exceed the isotropic coupling. In six defects' cells in r²SCAN, four k-points moved the largest isotropic coupling by at most 3%, though in three the gap closed, so a larger cell, which wasn't tried, might not hold the electron so. LAK's and HSE06's values are at r²SCAN's structure, and would differ at their own. No second code has repeated a film.", "lab_check": "Against the largest principal values at ten nuclei, of interstitial Zn in ZnSe, H in CaF₂, muonium in MgO and the radicals ZnH, GaO and InO, HSE06's median miss was 5%, with eight within 30%, which passes our bars of 15% and three quarters. r²SCAN's was 5%, and LAK's 6%. But the only Ga and In among them, in GaO and InO, were 46 and 68% too small in HSE06, 30 and 44% in r²SCAN, and 10 and 12% in LAK. We found no measured coupling of a vacancy, or in a film.", "series": "Hyperfine couplings: added H atoms in amorphous InGaZnO₄ of low density (5.53 g/cm³)", "cell": {"name": "cell 3, site 116", "atoms_with_no_defect": "In24 Ga24 Zn24 O96", "side_Å": 13.13, "film's_density_g/cm³": 5.53}, "charge": "0", "hydrogen_is": "H on metal", "about_this_form": ["This form is a minimum in r²SCAN, but not in HSE06. Relaxing it in HSE06 in our DFT code led to another structure, with a move of 1.8 Å and a formation energy about 2.8 eV lower, whose highest electron lies in the conduction band. All values here, HSE06's included, are at r²SCAN's structure."], "electrons": "one fewer than O²⁻, OH⁻, H⁻ and H₂ need, as with a neutral H atom or a hole on O", "energy_over_the_mean_of_the_two_neighbouring_charges'_forms_(at_−1,_the_one_that_was_searched_as_H⁻_on_metal)_in_HSE06_in_dft,_which_is_positive_if_this_form_is_never_the_stable_one_eV": 2.39, "spin's_spread": {"r²SCAN": 0.039, "LAK": 0.038, "HSE06": 0.031}, "atom_with_the_most_spin_in_its_sphere": {"r²SCAN": "O 116", "LAK": "O 116", "HSE06": "O 116"}, "nuclei,_which_are_any_H_and_the_atoms_with_the_most_spin_or_contact_density": [{"nucleus": "¹H of atom 168", "neighbours_(and_how_many_O_each_metal_has)": "Zn at 1.75 Å (3 O), Zn at 1.82 Å (3 O); nearest O at 2.48 and 2.60 Å", "spin_in_s,_p_and_d": {"r²SCAN": "0.145 0.000 0.000", "LAK": "0.143 0.000 0.000", "HSE06": "0.178 0.000 0.000"}, "isotropic_coupling_MHz": {"HSE06": 672}, "principal_values_MHz": {"HSE06": [670, 670, 675]}}, {"nucleus": "¹⁷O of atom 116", "neighbours_(and_how_many_O_each_metal_has)": "Ga at 1.88 Å (4 O), Zn at 1.89 Å (3 O), Zn at 2.07 Å (5 O)", "from_the_defect_Å": 2.48, "in_the_perfect_film": "Ga at 1.85 Å (4 O), Zn at 1.87 Å (3 O), Zn at 1.97 Å (4 O)", "moved_from_there_Å": 0.3, "spin_in_s,_p_and_d": {"r²SCAN": "0.005 0.235 0.000", "LAK": "0.006 0.250 0.000", "HSE06": "0.006 0.262 0.000"}, "isotropic_coupling_MHz": {"HSE06": -33}, "principal_values_MHz": {"HSE06": [16, 18, -133]}}, {"nucleus": "¹⁷O of atom 97", "neighbours_(and_how_many_O_each_metal_has)": "Ga at 1.83 Å (4 O), Zn at 1.88 Å (4 O), Zn at 1.92 Å (3 O)", "from_the_defect_Å": 2.6, "in_the_perfect_film": "Zn at 1.84 Å (3 O), Ga at 1.85 Å (4 O), Zn at 1.91 Å (5 O)", "moved_from_there_Å": 0.3, "spin_in_s,_p_and_d": {"r²SCAN": "0.003 0.078 0.000", "LAK": "0.003 0.079 0.000", "HSE06": "0.003 0.074 0.000"}, "isotropic_coupling_MHz": {"HSE06": -23.1}, "principal_values_MHz": {"HSE06": [-8.6, -8.8, -51.8]}}, {"nucleus": "⁶⁷Zn of atom 55", "neighbours": "O at 1.91, 1.92 and 1.98 Å; H at 1.75 Å; nearest metal Zn at 3.09 Å", "from_the_defect_Å": 1.75, "in_the_perfect_film": "O at 1.81, 1.84 and 2.04 Å; nearest metal Zn at 2.99 Å", "moved_from_there_Å": 1.61, "spin_in_s,_p_and_d": {"r²SCAN": "-0.005 0.020 0.052", "LAK": "-0.005 0.019 0.054", "HSE06": "-0.005 0.025 0.045"}, "isotropic_coupling_MHz": {"HSE06": -28.1}, "principal_values_MHz": {"HSE06": [-9.8, -33.1, -41.3]}}, {"nucleus": "⁶⁷Zn of atom 60", "neighbours": "O at 1.88, 1.89 and 1.95 Å; H at 1.82 Å; nearest metal Ga at 3.09 Å", "from_the_defect_Å": 1.82, "in_the_perfect_film": "O at 1.87, 1.88 and 1.93 Å; nearest metal Ga at 3.03 Å", "moved_from_there_Å": 0.33, "spin_in_s,_p_and_d": {"r²SCAN": "-0.010 0.002 0.045", "LAK": "-0.011 0.001 0.047", "HSE06": "-0.013 0.003 0.042"}, "isotropic_coupling_MHz": {"HSE06": -56.0}, "principal_values_MHz": {"HSE06": [-44.6, -57.8, -65.7]}}, {"nucleus": "⁶⁷Zn of atom 54", "neighbours": "O at 1.89, 1.94, 2.07, 2.19 and 2.37 Å; nearest metal Ga at 2.92 Å", "from_the_defect_Å": 3.93, "in_the_perfect_film": "O at 1.91, 1.97, 1.99 and 2.11 Å; nearest metal Ga at 3.04 Å", "moved_from_there_Å": 0.24, "spin_in_s,_p_and_d": {"r²SCAN": "-0.003 -0.001 0.018", "LAK": "-0.003 -0.001 0.019", "HSE06": "-0.003 -0.001 0.009"}, "isotropic_coupling_MHz": {"HSE06": -12.6}, "principal_values_MHz": {"HSE06": [-10.5, -12.4, -14.9]}}, {"nucleus": "⁶⁹Ga of atom 45", "neighbours": "O at 1.83, 1.83, 1.85 and 1.88 Å; nearest metal Zn at 3.06 Å", "from_the_defect_Å": 3.59, "in_the_perfect_film": "O at 1.83, 1.83, 1.85 and 1.85 Å; nearest metal Zn at 3.03 Å", "moved_from_there_Å": 0.24, "spin_in_s,_p_and_d": {"r²SCAN": "-0.003 -0.004 0.002", "LAK": "-0.003 -0.005 0.002", "HSE06": "-0.003 -0.003 0.002"}, "isotropic_coupling_MHz": {"HSE06": -46.6}, "principal_values_MHz": {"HSE06": [-45.2, -46.9, -47.8]}}], "ESR_pattern's_standard_deviation_mT": {"whole": {"r²SCAN": 10.3, "LAK": 10.2, "HSE06": 12.2}, "without_the_nucleus_that_adds_most": {"r²SCAN": 2.5, "LAK": 2.9, "HSE06": 2.4}}, "run_times": ["r²SCAN single point with spin, and hyperfine couplings, in VASP (169 atoms): 2,014 s on 16 vCPUs (AMD EPYC).", "LAK single point with spin, and hyperfine couplings, in VASP (169 atoms): 1,366 s on 16 vCPUs (Intel Xeon).", "HSE06 single point with spin, and hyperfine couplings, in VASP (169 atoms): 6,120 s on 32 vCPUs (AMD EPYC)."]}